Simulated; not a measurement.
{"formula": "FeOF", "space_group": "P2_1/c", "property": "electric field gradients and quadrupole couplings", "method": {"name": "r²SCAN+U (U = 2.5 eV on Fe)", "program": "dft", "known_error": "In our tests on 74 crystals, none a known magnet or with a U, 83 quadrupole couplings lay typically 10% from the measured ones, but small ones can be far off, and in four salts with nearly degenerate d orbitals Fe's Mössbauer splittings were mostly 1.6 to 3 times too large."}, "notes": ["The gradients are for atoms at rest. Vzz is the tensor's principal value of largest size. A coupling is the size of eQVzz/h, for the isotope's tabulated quadrupole moment Q (Stone, IAEA, INDC(NDS)-0833, 2021).", "The gradients are those of the magnetic state, whose order, uneven filling of the orbitals or slight distortion can give a site a gradient or an asymmetry that the structure's symmetry forbids. Where it makes a site's atoms differ, the largest is given. An NQR line leaves out the hyperfine field of that order, which would split it.", "The remaining notes are on the crystal's structure and ground state.", "In our tests on oxides, the gap in r²SCAN with a U missed measured ones by 0.5 eV on average, and was about as often too wide as too narrow.", "r²SCAN+U can choose the wrong magnetic order, or give one to a crystal that really has none."], "caution": "The crystal's structure or ground state is in some doubt; see the notes after the results.", "values": {"sites": {"Fe": {"Vzz_1e21_V_per_m2": -3.53, "asymmetry": 0.24}, "O": {"Vzz_1e21_V_per_m2": -5.73, "asymmetry": 0.57, "Vzz_axis": "at 90° to its shortest bond (to Fe)", "isotope": "17O", "quadrupole_coupling_size_MHz": 3.54, "highest_NQR_line_MHz": 1.01}, "F": {"Vzz_1e21_V_per_m2": -8.12, "asymmetry": 0.3}}}, "structure": {"cell": {"a": 5.578, "b": 4.687, "c": 5.603, "beta": 114.2}, "sites": [["Fe", "4e", 0.2191, 0.0238, 0.2473], ["O", "4e", 0.0999, 0.1964, 0.908], ["F", "4e", 0.4055, 0.693, 0.1038]], "relaxed_in": "r²SCAN+U (U = 2.5 eV on Fe)", "starting_structure": "a calculated one from the Materials Project"}, "ground_state": {"method": "r²SCAN+U", "program": "dft", "energy_above_hull_meV_per_atom": 10, "magnetic_order": "antiferromagnetic"}, "notes_on_the_results": {"notes": ["By Löwdin's projections, O's p orbital along the axis of Vzz holds 1.81 electrons, and the two across it 1.68 each on average. These counts move charge from anions to cations, so they compare only between sites with like neighbours, and to about 0.03 electron. In our tests an imbalance of under 0.2 electron followed the gradient poorly.", "The remaining notes are on the crystal's structure and ground state.", "Another structure of this formula, one from the Materials Project in space group P4_2/m, lies 8 meV per atom below the crystal."]}, "run_times": {"this_property": ["r²SCAN+U single point with electric field gradients (12 atoms, 294 k-points, spin-polarised): 39 s on 16 vCPUs (Intel Xeon).", "r²SCAN+U single point (12 atoms, 294 k-points, spin-polarised): 44 s on 16 vCPUs (Intel Xeon).", "Together these used 22 vCPU-minutes."]}}